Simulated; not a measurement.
{"formula": "Ir2AuZn4", "space_group": "Cmmm", "property": "electric field gradients and quadrupole couplings", "method": {"name": "r²SCAN", "program": "dft", "known_error": "These runs use's own PAW data, which differ from the ground state's."}, "notes": ["The gradients are for atoms at rest. Vzz is the tensor's principal value of largest size. A coupling is the size of eQVzz/h, for the isotope's tabulated quadrupole moment Q (Stone, IAEA, INDC(NDS)-0833, 2021). A site's number counts its element's sites in the structure's order.", "Spin–orbit coupling is left out, which can move the gradients at and beside Ir and Au. In our tests it moved some heavy elements' by next to nothing, and Bi's in Bi₂Se₃ by over half."], "caution": "Some of these results are doubtful; see the notes after them.", "structure": {"cell": {"a": 5.899, "b": 8.574, "c": 4.244}, "sites": [["Ir", "4i", 0, 0.2667, 0], ["Au", "2c", 0.5, 0, 0.5], ["Zn", "4f", 0.25, 0.25, 0.5], ["Zn", "4g", 0.2116, 0, 0]], "relaxed_in": "r²SCAN", "starting_structure": "a guess, made by putting other elements into another crystal's structure, and relaxing or resizing it with learned potentials"}, "values": {"sites": {"Ir": {"Vzz_1e21_V_per_m2": -17.3, "asymmetry": 0.06, "isotope": "191Ir", "quadrupole_coupling_size_MHz": 341, "highest_NQR_line_MHz": 170}, "Au": {"Vzz_1e21_V_per_m2": 34.2, "asymmetry": 0.06, "Vzz_axis": "along a", "isotope": "197Au", "quadrupole_coupling_size_MHz": 453, "highest_NQR_line_MHz": 227}, "Zn1": {"Vzz_1e21_V_per_m2": 9.57, "asymmetry": 0.51, "isotope": "67Zn", "quadrupole_coupling_size_MHz": 28.2, "highest_NQR_line_MHz": 8.1}, "Zn2": {"Vzz_1e21_V_per_m2": 10.2, "asymmetry": 0.43, "isotope": "67Zn", "quadrupole_coupling_size_MHz": 30.0, "highest_NQR_line_MHz": 8.71}}}, "ground_state": {"method": "r²SCAN", "program": "dft", "energy_above_hull_meV_per_atom": 0, "magnetic_order": "none"}, "notes_on_the_results": {"notes": ["By Löwdin's projections in the DFT code, Au's d orbitals hold 9.78 electrons, and dxy + dx²−y² − (dxz + dyz)/2 − dz² is −0.04, with z along the axis of Vzz. These counts move charge from anions to cations, so they compare only between sites with like neighbours, and to about 0.03 electron. A positive imbalance makes Vzz more positive, but uneven p orbitals, which aren't counted, often outweigh it.", "The gradient at Au is less sure than the known error says. Those of linear gold(I) were 11 to 38% too small, and those of square-planar gold(III) up to 1.9 mm/s off, most of all where the measured one is near zero.", "The gradient at Ir is less sure than the known error says.", "At Ir, Zn1 and Zn2, a coarser mesh of k-points may change the gradient by up to a quarter, or by 0.04 × 10²¹ V/m² where it is small."]}, "run_times": {"this_property": ["r²SCAN single point with electric field gradients (7 atoms, 3,920 k-points): 2.2 min on 4 vCPUs (Intel Xeon).", "r²SCAN single point with electric field gradients on a coarser k-mesh as a check (7 atoms, 1,728 k-points): 53 s on 4 vCPUs (Intel Xeon).", "r²SCAN single point (7 atoms, 768 k-points): 26 s on 4 vCPUs (AMD EPYC).", "Together these used 14 vCPU-minutes."]}}